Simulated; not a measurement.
{"formula": "CuMn2InSe4", "space_group": "I-42m", "property": "piezoelectric response", "method": {"name": "r²SCAN+rVV10, from the Berry phases and stresses of strained cells, the Born charges and the vibrations at Γ, at 0 K, with those charges from Berry phases, and with the electronic permittivity in HSE06, in its magnetic order", "program": "dft", "known_error": "In our tests of r²SCAN on three crystals like wurtzite, d₃₃ was 2 to 20% from the measured one, and a soft crystal's coefficients, or those whose electrons' and atoms' parts largely cancel, can be much further off; none of those tests was on a magnet."}, "notes": ["Perturbation theory here doesn't take r²SCAN with spin, so the electronic permittivity, on which k² and g rest in part, is HSE06's. In our tests HSE06's electronic permittivity was 5% below the measured one in MnO, and 7 to 25% below PBEsol+U's in four oxides.", "The coefficients are the independent ones of one domain, in Voigt's notation, with x along a and y in the plane of a and b. e is for a held strain, and d for a free crystal. Both change sign in the inverted crystal.", "The remaining notes are on the crystal's structure and ground state.", "Without a U, the gap in r²SCAN+rVV10 of a compound with moments on an open d shell can be several times too narrow.", "r²SCAN+rVV10 can choose the wrong magnetic order, or give one to a crystal that really has none."], "caution": "Some of these results are doubtful; see the notes after them.", "structure": {"cell": {"a": 5.783, "c": 11.627}, "sites": [["Cu", "2a", 0, 0, 0], ["Mn", "4d", 0, 0.5, 0.25], ["In", "2b", 0, 0, 0.5], ["Se", "8i", 0.2359, 0.2359, 0.1246]], "relaxed_in": "r²SCAN+rVV10", "starting_structure": "a calculated one from the Alexandria database"}, "values": {"largest_longitudinal_e_C_per_m2": 0.14, "largest_longitudinal_d_pC_per_N": 2.7, "largest_shear_d_pC_per_N": 5.7, "size_of_hydrostatic_d_pC_per_N": 0.0, "largest_longitudinal_g_mV_m_per_N": 33.7, "largest_thickness_coupling_k2_percent": 0.2, "largest_shear_thickness_coupling_k2_percent": 0.8, "largest_clamped_film_e31f_C_per_m2": 0.14, "largest_harvesting_figure_GPa": 0.25, "e_C_per_m2": {"e14": 0.1, "e36": 0.14}, "d_pC_per_N": {"d14": 4.2, "d36": 5.7}, "elastic_constants_GPa": {"C11": 72.8, "C12": 51.4, "C13": 52.3, "C33": 75.1, "C44": 24.8, "C66": 25.4}}, "ground_state": {"method": "r²SCAN+rVV10", "program": "dft", "energy_above_hull_meV_per_atom": 17, "magnetic_order": "antiferromagnetic"}, "notes_on_the_results": {"notes": ["The longitudinal e is largest in size along (x, y, z) = (0.58, 0.58, 0.58), at +0.14 C/m². Of that, −0.74 comes from the electrons with the atoms held, and +0.88 from the atoms' shifts.", "A plate's most nearly longitudinal thickness vibration has a coupling k² of up to 0.2%, with the plate's normal along (x, y, z) = (0.58, 0.58, 0.57). Along it, the static permittivity with the cell held is 9.0, and the stiffness against stretching is 93 GPa. A shear thickness vibration's k² is up to 0.8%, with the normal along (x, y, z) = (0.71, 0.00, 0.70). Its motion is along (x, y, z) = (0.00, 1.00, 0.00), with an e of 0.12 C/m² in size and a stiffness at zero field of 25.1 GPa. The static permittivity along that normal is 9.1.", "In a film that its substrate holds in the plane, the transverse coefficient e₃₁,f, which is the charge on its faces for a stretch in the plane, is up to 0.14 C/m² in size, with the film's normal along c. With that normal, e₃₁,f is −0.14 C/m² for a stretch along (x, y, z) = (0.71, −0.71, 0.00), against +0.14 for one across that. Of the −0.14, +0.68 comes from the electrons with the atoms held, and −0.82 from the atoms' shifts, to which the vibration at 219 cm⁻¹ (70% Mn and 27% Se, by kinetic energy) gives −0.43. The harvesting figure e₃₁,f²/ε is up to 0.25 GPa, with the normal along c, where the film's relative permittivity is 9.5.", "In size, the largest longitudinal d is 2.7 pC/N, along (x, y, z) = (0.58, 0.58, 0.58). The largest voltage coefficient g of a plate with electrodes on its faces, which is d over the free crystal's permittivity, both along its normal, is 33.7 mV m/N, along (x, y, z) = (0.58, 0.58, 0.57). The largest shear coefficient of any cut is 5.7 pC/N in size, with the field along c, and the shear in the plane normal to the field. The crystal isn't polar, so an equal pressure on all sides gives no polarisation.", "The electrons' and the atoms' parts largely cancel, so e and the figures that follow from it are rough.", "For comparison, the crystal was relaxed again and calculated wholly in PBEsol, with a U of 3.9 eV on Mn, without dispersion forces. Its volume there is 1.9% larger. Its gap on the k-mesh is then 0.71 eV. That gives a largest longitudinal e of 0.11 C/m² and d of 2.2 pC/N. That relaxation, and any run in PBEsol with phonons or Berry phases, count in this record's times, but not in its values."]}, "run_times": {"this_property": ["r²SCAN+rVV10 finite-difference Γ-point phonons with their ground state (8 atoms, 147 k-points, spin-polarised): 2.9 min on 16 vCPUs (AMD EPYC).", "r²SCAN+rVV10 single point with Berry-phase polarisation, 15 runs (8 atoms, spin-polarised): from 11 s to 42 s (both of those: 7×7×7 k-mesh) on 16 vCPUs (AMD EPYC), summing to 8.0 min.", "r²SCAN+rVV10 single point with Berry-phase polarisation (8 atoms, 6×6×6 k-mesh, spin-polarised): 34 s on 4 vCPUs (AMD EPYC).", "HSE06 single point (8 atoms, 75 k-points, spin-polarised): 45 s on 16 vCPUs (AMD EPYC).", "HSE06 DFPT permittivity and Born charges with their ground state (8 atoms, 75 k-points, further k-points of its own for the field's response, spin-polarised): 14 min on 32 vCPUs (AMD EPYC).", "PBEsol+U single point, 3 runs (8 atoms, spin-polarised): from 13 s (75 k-points) to 22 s (256 k-points) on 4 vCPUs (AMD EPYC), summing to 55 s.", "PBEsol+U relaxation (8 atoms, 5×5×5 k-mesh, spin-polarised, 5 steps): 29 s on 4 vCPUs (AMD EPYC).", "PBEsol+U single point with band energies (8 atoms, 200 k-points, bands at 97 k-points, spin-polarised): 21 s on 16 vCPUs (AMD EPYC).", "PBEsol+U single point with band energies (8 atoms, 200 k-points, bands at 3 k-points, spin-polarised): 19 s on 4 vCPUs (AMD EPYC).", "PBEsol+U DFPT Γ-point phonons, permittivity and Born charges with their ground state (8 atoms, 200 k-points, 800-point k-mesh for the field's response in a reduced basis, spin-polarised): 14 min on 16 vCPUs (AMD EPYC).", "PBEsol+U DFPT permittivity and Born charges with their ground state (8 atoms, 800 k-points, further k-points of its own for the field's response, spin-polarised): 2.4 min on 16 vCPUs (AMD EPYC).", "PBEsol+U single point with Berry-phase polarisation (8 atoms, 8×8×8 k-mesh, spin-polarised): 41 s on 4 vCPUs (AMD EPYC).", "PBEsol+U single point with Berry-phase polarisation, 4 runs (8 atoms, 8×8×8 k-mesh, spin-polarised): 27 to 44 s each on 16 vCPUs (AMD EPYC), summing to 2.4 min.", "Together these used 16 vCPU-hours."]}}